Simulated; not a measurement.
{"formula": "CrFe3Pd6", "space_group": "P2_1/m", "property": "magnetic ground state among collinear orders", "method": {"name": "r²SCAN", "program": "dft", "known_error": "On metals of V to Ni other than oxides and halides in our tests, it told rightly whether a magnet has a net moment or is an antiferromagnet in 82 of 96, made strong magnets' net moments 14% too large on average, and gave moments to 13 of 22 that have no magnetic order. Its competing phases and elements may have used any of our builds. Put on one zero, their energies agreed within 0.13 meV per atom in nine of ten, but about one magnetic run in fifty ended in another state."}, "notes": ["The moments are spins alone, and a site's is that within a sphere whose radius is about 0.4 of its atom's shortest bond.", "A label such as Fe1 counts that element's sites, in the structure's order.", "Moments that are too large can reverse the polarisation's sign, as they do in iron.", "r²SCAN puts the magnetic metals Cr, Fe and Co too low in energy beside many of their compounds, so one that has been made can seem unstable, most of all where that element is among its competing phases.", "In our tests r²SCAN made most magnetic metals' net moments too large, a few by over half. A weak moment can be several times too large, and even a large one may not be real."], "caution": "Some of these results are doubtful; see the notes after them.", "values": {"magnetic_order": "ferrimagnetic", "kind_of_order_is_decided_in_this_method": false, "net_moment_μB_per_formula_unit": 11.31, "magnetisation_T": 0.92, "site_moments_μB": {"Cr": [3.34, -3.34], "Fe1": 3.43, "Fe2": 3.41, "Fe3": 3.32, "Pd1": 0.35, "Pd2": 0.22, "Pd3": [0.27, 0.2], "Pd4": 0.29, "Pd5": 0.22, "Pd6": 0.21}, "spin_polarisation_at_fermi_level_percent": -48, "list_of_orders": [{"order": "the ground state's order (spins opposed in none of the Fe2–Fe3 pairs at 2.56 Å, none of the Fe1–Fe3 pairs at 2.85 Å, all of the Cr–Cr pairs at 2.89 Å and half of the Cr–Fe3 pairs at 2.90 Å)", "energy_meV_per_magnetic_atom": -61}, {"order": "spins opposed in none of the Fe2–Fe3 pairs at 2.56 Å, none of the Fe1–Fe3 pairs at 2.85 Å, all of the Cr–Cr pairs at 2.89 Å and none of the Cr–Fe3 pairs at 2.90 Å", "energy_meV_per_magnetic_atom": -58}, {"order": "Cr opposed to Fe (spins opposed in none of the Fe2–Fe3 pairs at 2.56 Å, none of the Fe1–Fe3 pairs at 2.85 Å, none of the Cr–Cr pairs at 2.89 Å and all of the Cr–Fe3 pairs at 2.90 Å)", "energy_meV_per_magnetic_atom": -58}, {"order": "spins opposed in all of the Fe2–Fe3 pairs at 2.56 Å, all of the Fe1–Fe3 pairs at 2.85 Å, all of the Cr–Cr pairs at 2.89 Å and all of the Cr–Fe3 pairs at 2.90 Å", "energy_meV_per_magnetic_atom": -5.7}, {"order": "parallel spins", "energy_meV_per_magnetic_atom": 0}]}, "structure": {"cell": {"a": 7.197, "b": 4.451, "c": 9.507, "beta": 110.41}, "sites": [["Cr", "2e", 0.1105, 0.25, 0.0759], ["Fe", "2e", 0.3201, 0.25, 0.8718], ["Fe", "2e", 0.7064, 0.25, 0.4663], ["Fe", "2e", 0.9006, 0.25, 0.2817], ["Pd", "2e", 0.1045, 0.25, 0.5723], ["Pd", "2e", 0.297, 0.25, 0.37], ["Pd", "2e", 0.5091, 0.25, 0.6703], ["Pd", "2e", 0.5103, 0.25, 0.1697], ["Pd", "2e", 0.7153, 0.25, 0.9807], ["Pd", "2e", 0.925, 0.25, 0.7767]], "relaxed_in": "r²SCAN", "starting_structure": "a calculated one from the Alexandria database"}, "ground_state": {"method": "r²SCAN", "program": "dft", "energy_above_hull_meV_per_atom": 54}, "notes_on_the_results": {"notes": ["By their coarse meshes of k-points, the list's energies can be several meV off.", "The polarisation is averaged over about 0.1 eV, and is negative since it favours the minority spin.", "The magnetic order is undecided, since the lowest states are too close to rank with confidence. One of them has opposed spins and no net moment, and the values are for another. Spins are parallel out to 2.60 Å, and opposed in all of the Cr–Cr pairs at 2.82 Å and in none of the Fe1–Fe3 pairs at 2.83 Å.", "This is the lowest state found from 52 collinear starts. The list's distances and energies, per Cr or Fe atom, are from rougher runs with fewer k-points, on the structure relaxed from parallel spins. With the two compared states relaxed and with the full k-points, this state lies 69 meV per Cr or Fe atom below parallel spins. The list leaves out further states, from −43 up.", "By our own fit to the orders' energies, the couplings compete. So a non-collinear order, which this search leaves out, is likely to be lower.", "In its magnetic order, a distortion shifts atoms by up to 0.04 Å, which is averaged out in the structure that is given."]}}